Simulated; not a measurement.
{"formula": "Sr2Pt2Sn", "space_group": "Immm", "property": "orbital make-up of the electronic states", "method": {"name": "r²SCAN, with Löwdin's projections of the states", "program": "our DFT code", "known_error": "In our tests on 61 crystals, our DFT code and VASP agreed within 0.05 eV on a centre and 1 point on a share nine times in ten, but another choice of orbitals often changes a share by 10 to 60% of itself, and typically moves a centre by 0.1 eV, or by 0.3 for an early metal's d and 0.7 for a metal's p."}, "notes": ["Our DFT code projects the states on free atoms' orbitals, made orthogonal by Löwdin's method, and our own script averages over energy, so counts and shares are approximate.", "A shell's centre is the mean energy of the middle 80% of its filled states, over all its element's atoms, and its marks are the means around their 10% and 90% points. Its count includes its share of the bonds, so a formally empty shell has one too.", "Energies are from the Fermi level, and states are counted down to −12 eV, or −17 for Sn 5s and Sn 5p. A shell may have gaps between its marks, so its centre is a mean and needn't be a level. Weight in a distant band can pull a mark far out, and the centre too.", "Densities of states are of both spins, and are converged to about 5%, except beside narrow peaks and in dips. Those at the Fermi level are averaged over about 0.1 eV, so beside a steep edge they take in its tail.", "The rest of the states lies in shells that aren't named, such as most elements' outer s, or in no orbital, as between the atoms. Most metals' empty p shells aren't projected on, so their neighbours' counts and shares take in part of that weight.", "The empty d shell of Sr is projected on for the shares, and not for the counts.", "The d shell of Sr is wide enough to take in part of the neighbours' states, so its weight at the Fermi level can be too high.", "These states are calculated without spin–orbit coupling, which would split Pt 5d and Sn 5p."], "values": {"filled_shells": {"Pt 5d": {"electrons_per_atom": 9.3, "centre_eV": -2.98, "lower_mark_eV": -4.2, "upper_mark_eV": -1.6}, "Sn 5s": {"electrons_per_atom": 1.6, "centre_eV": -7.48, "lower_mark_eV": -8.7, "upper_mark_eV": -1.9}, "Sn 5p": {"electrons_per_atom": 3.4, "centre_eV": -2.57, "lower_mark_eV": -5.1, "upper_mark_eV": -0.3}}, "states_at_the_fermi_level_per_eV_per_atom": 0.53, "mean_states_per_eV_per_atom_in_ranges_from_the_fermi_level": {"−1.5 to 0 eV": 0.49, "−0.3 to 0 eV": 0.55, "0 to 0.3 eV": 0.44, "0 to 1.5 eV": 0.44}, "shares_at_the_fermi_level_percent": {"Sn 5p": 39, "Pt 5d": 24, "Sr 4d": 24, "Sn 5s": 1, "the rest": 11}, "states_at_the_fermi_level_per_eV_per_atom_of_its_element": {"Sr 4d": 0.32, "Pt 5d": 0.32, "Sn 5s": 0.039, "Sn 5p": 1.04}}, "structure": {"cell": {"a": 4.517, "b": 5.854, "c": 9.493}, "sites": [["Sr", "4i", 0, 0, 0.3005], ["Pt", "4g", 0, 0.2667, 0], ["Sn", "2b", 0, 0.5, 0.5]], "relaxed_in": "r²SCAN", "starting_structure": "a calculated one from the Alexandria database"}, "ground_state": {"method": "r²SCAN", "program": "our DFT code", "energy_above_hull_meV_per_atom": 31, "magnetic_order": "none"}, "notes_on_the_results": {"notes": ["Within 1.5 eV of the Fermi level the density of states, per eV and atom and averaged over about 0.1 eV, is highest (0.65) at +1.25 eV. Within 1.5 eV of the Fermi level it is lowest (0.25) at +0.45 eV.", "The remaining notes are on the crystal's structure and ground state.", "The crystal lies 31 meV per atom above another structure of this formula, one from OQMD in space group C2/c."]}, "run_times": {"this_property": ["Our DFT code, r²SCAN single point with density of states, 2 runs (5 atoms, 9×9×9 k-mesh, 16×16×16 k-mesh for the density of states): 13 to 18 s each on 16 vCPUs.", "Of these, the runs added for the analysis of the shells (methods run: r²SCAN) used 4.8 vCPU-minutes.", "Of these, the runs added for the analysis of the Fermi level (methods run: r²SCAN) used 3.5 vCPU-minutes.", "A calculation may also rest on runs that weren't added for it."]}}